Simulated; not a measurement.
{"formula": "LaFe4Sb12", "space_group": "Im-3", "property": "sound speeds, the Debye temperature, and rough estimates of the thermal conductivity", "method": {"name": "Christoffel's equation for sound, starting from the crystal as relaxed in r²SCAN", "program": "dft", "run_in": "r²SCAN", "by_quantity": ["Debye temperature, longitudinal speed of sound, transverse speed of sound: r²SCAN, from the elastic constants"], "in_general": "The elastic constants, from strained cells in the ground state's own method, give the speeds and the Debye temperature. Cahill's model gives the conductivity of a glass, and Slack's formula a rough one for the crystal, with no scattering calculated and the anharmonicity guessed from Poisson's ratio. In our test on 51 measured crystals, with r²SCAN's elastic constants, Slack's was typically off by a factor of 2.6, either way. The ground state's own program gives the stresses. Our own scripts fit the elastic constants to them, and apply the published formulas."}, "caution": "Some of these results are doubtful; see the notes after them.", "values": {"longitudinal_sound_speed_of_a_polycrystal_in_km/s": 4.46, "shear_sound_speed_of_a_polycrystal_in_km/s": 2.83, "Debye_mean_of_the_sound_speeds_in_km/s": 3.09, "highest_sound_speed_in_any_direction_in_km/s": 4.82, "lowest_sound_speed_in_any_direction_in_km/s": 2.58, "acoustic_impedance_of_a_polycrystal_in_MRayl": 35.0, "Debye_temperature_from_the_elastic_constants_in_K": 325, "least_lattice_thermal_conductivity_at_300_K_by_Cahill's_model_in_W/(m_K)": 0.66, "lattice_thermal_conductivity_at_300_K_by_Slack's_formula_in_W/(m_K)": null}, "structure": {"cell": {"a": 9.173}, "sites": [["La", "2a", 0, 0, 0], ["Fe", "8c", 0.25, 0.25, 0.25], ["Sb", "24g", 0, 0.1614, 0.3364]], "relaxed_in": "r²SCAN", "starting_structure": "a calculated one from the Materials Project"}, "notes_on_the_results": {"notes": ["Sound, from the elastic constants by the DFT code's r²SCAN: in a polycrystal 4.46 km/s lengthwise and 2.83 in shear, from a bulk modulus of 72.4 GPa, a shear modulus of 62.8 GPa and a density of 7.84 g/cm³. Its acoustic impedance is 35.0 MRayl.", "The three waves' speeds in km/s are 4.82, 2.58 and 2.58 along a. Over all directions they range from 2.58 to 4.82.", "Debye temperature: 325 K, from a mean speed of 3.09 km/s, which is over the single crystal's directions and weights the slowest waves most.", "Cahill's model gives 0.66 W/(m K) at 300 K for the conductivity that its lattice would have as a glass, which is roughly the least that it could have.", "In r²SCAN it is a metal, whose electrons carry and scatter heat, so Slack's estimate is left out.", "The constants are rough, as the moments change abruptly under strain."], "on_the_method": {"caveats": ["The constants are rough, as the moments change abruptly under strain."]}}, "run_times": {"this_calculation": ["r²SCAN relaxation in a fixed cell for the elastic constants, 2 runs (34 atoms, 7×7×7 k-mesh, spin-polarised): 15 min (5 steps) and 21 min (6 steps) on 32 vCPUs (AMD EPYC).", "r²SCAN relaxation in a fixed cell for the elastic constants (34 atoms, 7×7×7 k-mesh, spin-polarised, 3 steps): 6.8 min on 16 vCPUs (Intel Xeon).", "Together these used 21 vCPU-hours."]}}